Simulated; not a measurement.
{"material": "amorphous SiO₂/largely crystalline HfO₂ with an oxide layer of 50% Nb and 50% Sn", "family": "dipole layers between amorphous silica and largely crystalline hafnia", "design": {"dopant": "Sn", "codopant": "Nb", "share": 50}, "added_cations_1e14_per_cm2": {"Nb": 3.63, "Sn": 3.63}, "method": "Learned potentials made this structure. NEP89 quenched the two films, and PET-MAD relaxed them, and then, with every mass set to 25 u, melted the middle of the stack at 5000 K, held it at 3200 K for 4.5 ps, cooled it to 1400 K in 9 ps and then to 100 K, and relaxed it. r²SCAN at 500 eV (PAW, Γ point, dipole correction) then relaxed it for up to 12 steps, towards 0.12 eV/Å. Atoms tagged 0 stayed where the potentials put them, and those tagged 2 moved as one body. The undoped stacks' and crystalline oxides' values were calculated beforehand in the DFT code, with the same PAW files. A threshold shift is the vacuum step of a blank, which is the same stack with a layer of HfO₂, less this stack's.", "check_against_measurements": "This method missed its check: for six elements, differences between mean shifts were 0.32 V off, where 0.25 was allowed and predicting no change gives 0.44. That supports a large change's direction, and not its size. The other quantities are unchecked. No measured shift was compared for Nb. No measured shift was compared for Sn.", "limits": "There is no silicon channel, gate metal or fixed charge, and the layer was put at the interface by hand. The potentials have no explicit long-range electrostatics. PET-MAD's energies favour large dipoles more than r²SCAN's do, so it probably exaggerates differences between layers. The slab's free faces can set its gap. The melt's height is fixed by an assumed volume for each oxide, which the added thickness mostly repeats.", "note": "This is one small glass. Its step scatters from glass to glass by 0.6 to 1.2 V, depending on the layer, so only the mean of many is a prediction. A state's shares are as the DFT code divides it among the atoms, and another division would give other shares.", "zero_of_the_shifts": "The blank only adds HfO₂ to HfO₂, which should shift nothing, yet its vacuum step lies 0.26 ± 0.05 V from that of the stack with no layer, for an unknown cause. So the zero of these shifts is unsure by about that much, and those from the blank were mostly more negative than the measured ones. This layer's mean shift is negative from the blank and positive from the stack with no layer, so the calculation doesn't show which way it moves a threshold.", "threshold_shift_of_all_cells_V": {"mean": -0.095, "standard_error": 0.073, "cells": 119, "mean_from_the_stack_with_no_layer": 0.182}, "r2SCAN": {"vacuum_step_hafnia_less_silica_eV": -2.078, "slab_gap_eV": 3.399, "highest_filled_state_shares": {"Si": 0.01, "O": 0.96, "Hf": 0.0, "Sn": 0.01, "Nb": 0.01}, "lowest_empty_state_shares": {"Si": 0.02, "O": 0.51, "Hf": 0.06, "Sn": 0.31, "Nb": 0.11}, "threshold_shift_V": 0.837, "largest_force_left_eV_per_angstrom": 0.101, "dopants": {"Nb": {"effective_coordination_number": 4.4, "oxygen_bond_angstrom": 1.907, "share_of_its_oxygens_on_Si": 0.29, "share_of_its_oxygens_on_Hf": 0.41}, "Sn": {"effective_coordination_number": 4.89, "oxygen_bond_angstrom": 2.029, "share_of_its_oxygens_on_Si": 0.33, "share_of_its_oxygens_on_Hf": 0.44}}, "Si_O_Si_bridges": 42, "oxygens_on_one_Si": 12, "O_O_bonds": 0}, "structure_from_the_learned_potentials": {"cell_angstrom": [10.5, 10.5, 30.0], "elements": "Si Si O O O O Si Si O Si Si Si O O Si O O O O O Si Si Si O Si Si O O Si Si O Si O O O O O Si Si O O O O O O O O O O O Si O Si O O O Si O O O Si O O O O O O O O Si Si O O O O O Hf Hf Hf O O O Hf O O O O O Hf O Hf O Hf O O O O Hf O O Hf O Hf Hf Hf O O Hf Hf O Hf O O O O O Hf O O O O O Hf Hf Hf O Hf O Hf O O O O O O Hf O O O O O Hf O Hf O O Sn Nb O Sn Sn O O Nb O O Nb O O O O O Nb Sn O O O O O O", "tags": "11101110100010000010101010011111000100001110011001001010010111100110010111211111121212222121212112221222111211222212111221212112221111222222112111111111111111111111111111", "positions_angstrom": [[0.648, 1.542, 10.636], [8.145, 1.145, 9.434], [1.844, 5.69, 9.767], [2.651, 1.291, 7.418], [6.819, 1.968, 17.117], [7.456, 10.32, 12.147], [4.086, 8.18, 11.906], [8.625, 1.405, 6.309], [4.3, 6.698, 11.255], [2.862, 2.906, 7.349], [1.826, 6.92, 8.701], [10.411, 3.842, 6.259], [3.135, 6.073, 15.774], [6.499, 3.457, 7.582], [7.624, 4.631, 7.626], [4.256, 3.054, 6.427], [7.015, 5.874, 6.802], [8.949, 10.359, 5.886], [5.92, 4.52, 10.927], [7.37, 8.236, 5.76], [8.22, 0.524, 13.372], [3.783, 0.12, 7.456], [2.323, 4.157, 10.071], [3.461, 9.398, 6.424], [6.893, 8.84, 11.766], [7.291, 8.768, 8.967], [8.755, 1.414, 7.952], [8.59, 4.758, 14.134], [8.923, 3.593, 13.058], [7.375, 3.992, 10.44], [8.222, 2.125, 13.188], [4.663, 5.16, 11.727], [2.096, 7.242, 5.555], [6.136, 8.044, 8.076], [7.091, 1.838, 5.822], [7.066, 7.769, 12.93], [9.135, 4.276, 7.172], [0.604, 6.722, 6.043], [6.324, 7.329, 6.613], [3.176, 3.6, 8.807], [4.569, 0.423, 15.837], [1.078, 3.09, 10.24], [7.294, 2.404, 10.02], [7.843, 4.937, 9.19], [9.776, 2.42, 5.677], [7.56, 8.174, 10.435], [1.529, 8.389, 9.292], [1.421, 3.504, 6.842], [3.222, 7.095, 7.878], [8.49, 4.159, 11.606], [3.409, 7.758, 6.4], [8.639, 8.682, 8.007], [6.115, 8.042, 17.206], [4.869, 7.239, 5.891], [2.845, 9.031, 11.334], [10.0, 7.893, 5.778], [8.78, 8.806, 6.359], [1.524, 0.422, 9.869], [7.026, 10.352, 9.214], [3.34, 4.267, 11.35], [1.166, 2.236, 13.544], [5.119, 8.039, 15.871], [2.434, 3.133, 13.979], [5.224, 0.85, 7.231], [3.758, 9.966, 8.917], [1.182, 1.382, 12.164], [0.941, 1.093, 14.698], [0.204, 5.249, 5.422], [0.657, 6.54, 7.66], [2.446, 9.606, 9.86], [5.748, 2.313, 6.71], [9.556, 1.168, 10.362], [8.202, 7.729, 19.167], [6.066, 2.502, 20.946], [7.817, 2.492, 24.573], [1.014, 0.716, 18.946], [2.119, 2.573, 19.078], [4.71, 4.31, 20.434], [4.63, 7.789, 20.41], [9.861, 10.07, 16.452], [6.028, 9.443, 20.954], [2.567, 5.997, 24.566], [9.822, 7.709, 20.467], [10.259, 2.495, 24.515], [6.18, 4.127, 19.013], [7.819, 5.991, 24.568], [2.56, 9.496, 24.57], [10.212, 7.748, 22.559], [8.964, 7.744, 24.145], [3.196, 7.566, 18.91], [6.377, 9.492, 23.045], [1.573, 3.047, 17.061], [8.964, 0.741, 24.147], [6.036, 6.15, 20.634], [7.49, 4.239, 22.756], [4.134, 7.917, 13.546], [3.592, 1.284, 18.446], [3.711, 0.743, 24.146], [4.963, 0.742, 22.561], [7.492, 0.74, 22.759], [10.166, 3.878, 17.152], [4.963, 7.741, 22.558], [3.711, 7.745, 24.142], [3.713, 4.244, 24.147], [10.084, 0.668, 20.42], [6.342, 6.472, 17.493], [8.805, 5.78, 20.512], [1.127, 5.997, 23.039], [7.305, 9.553, 19.318], [3.523, 6.018, 20.866], [6.377, 5.991, 23.044], [7.491, 7.744, 22.757], [4.963, 4.243, 22.562], [10.214, 0.743, 22.56], [0.809, 9.431, 20.846], [10.26, 5.996, 24.512], [2.08, 5.996, 19.437], [3.46, 9.64, 20.307], [8.797, 2.332, 20.714], [2.241, 7.748, 22.751], [2.242, 0.747, 22.754], [8.823, 9.57, 20.704], [6.376, 2.489, 23.046], [7.292, 2.403, 19.285], [1.124, 9.497, 23.04], [9.048, 5.702, 17.149], [4.59, 0.803, 20.479], [10.255, 9.497, 24.515], [1.128, 2.496, 23.042], [2.566, 2.496, 24.571], [0.437, 4.952, 15.626], [7.212, 9.293, 17.146], [5.535, 8.506, 18.68], [0.781, 5.977, 20.973], [5.002, 9.492, 24.513], [8.964, 4.241, 24.143], [5.008, 2.492, 24.519], [5.01, 5.996, 24.518], [7.812, 9.493, 24.578], [2.242, 4.246, 22.756], [8.701, 3.829, 18.711], [9.891, 4.087, 20.51], [10.214, 4.242, 22.557], [1.944, 9.277, 18.894], [10.488, 3.317, 13.271], [0.864, 2.507, 20.829], [2.51, 4.195, 15.632], [8.303, 0.69, 16.577], [0.665, 7.639, 18.957], [3.083, 8.038, 15.513], [5.826, 6.88, 14.169], [9.306, 2.232, 16.36], [3.531, 2.528, 20.65], [9.197, 6.204, 15.32], [10.079, 7.764, 14.973], [5.084, 5.244, 13.314], [0.334, 9.775, 14.839], [9.632, 10.187, 13.445], [8.578, 0.678, 18.7], [2.167, 9.137, 16.885], [7.435, 6.812, 15.284], [1.853, 8.912, 14.226], [4.851, 1.682, 16.973], [7.472, 5.788, 18.946], [7.587, 0.327, 14.865], [5.328, 9.11, 11.484], [4.208, 3.274, 16.277], [3.248, 4.373, 18.945], [0.68, 4.363, 18.944], [6.002, 0.751, 19.069]]}, "structure_after_r2SCAN": {"cell_angstrom": [10.5, 10.5, 30.0], "elements": "Si Si O O O O Si Si O Si Si Si O O Si O O O O O Si Si Si O Si Si O O Si Si O Si O O O O O Si Si O O O O O O O O O O O Si O Si O O O Si O O O Si O O O O O O O O Si Si O O O O O Hf Hf Hf O O O Hf O O O O O Hf O Hf O Hf O O O O Hf O O Hf O Hf Hf Hf O O Hf Hf O Hf O O O O O Hf O O O O O Hf Hf Hf O Hf O Hf O O O O O O Hf O O O O O Hf O Hf O O Sn Nb O Sn Sn O O Nb O O Nb O O O O O Nb Sn O O O O O O", "tags": "11101110100010000010101010011111000100001110011001001010010111100110010111211111121212222121212112221222111211222212111221212112221111222222112111111111111111111111111111", "positions_angstrom": [[0.586, 1.517, 10.643], [8.116, 1.146, 9.418], [1.826, 5.674, 9.754], [2.651, 1.291, 7.418], [6.234, 1.697, 17.166], [7.306, 10.205, 12.176], [3.961, 8.114, 11.862], [8.625, 1.405, 6.309], [4.168, 6.63, 11.218], [2.862, 2.906, 7.349], [1.826, 6.92, 8.701], [10.411, 3.842, 6.259], [2.667, 5.901, 15.801], [6.499, 3.457, 7.582], [7.624, 4.631, 7.626], [4.256, 3.054, 6.427], [7.015, 5.874, 6.802], [8.949, 10.359, 5.886], [5.824, 4.507, 10.848], [7.37, 8.236, 5.76], [7.914, 0.422, 13.47], [3.783, 0.12, 7.456], [2.275, 4.129, 10.055], [3.461, 9.398, 6.424], [6.793, 8.728, 11.747], [7.291, 8.768, 8.967], [8.755, 1.414, 7.952], [8.253, 4.626, 14.213], [8.614, 3.46, 13.137], [7.296, 3.981, 10.411], [7.845, 2.026, 13.28], [4.567, 5.102, 11.684], [2.096, 7.242, 5.555], [6.136, 8.044, 8.076], [7.091, 1.838, 5.822], [6.927, 7.62, 12.891], [9.135, 4.276, 7.172], [0.604, 6.722, 6.043], [6.324, 7.329, 6.613], [3.176, 3.6, 8.807], [3.985, 0.078, 15.956], [1.034, 3.061, 10.249], [7.243, 2.4, 9.972], [7.843, 4.937, 9.19], [9.776, 2.42, 5.677], [7.534, 8.14, 10.426], [1.513, 8.402, 9.249], [1.421, 3.504, 6.842], [3.222, 7.095, 7.878], [8.32, 4.072, 11.669], [3.409, 7.758, 6.4], [8.639, 8.682, 8.007], [5.662, 7.751, 17.233], [4.869, 7.239, 5.891], [2.761, 9.026, 11.316], [10.0, 7.893, 5.778], [8.78, 8.806, 6.359], [1.503, 0.434, 9.873], [7.026, 10.352, 9.214], [3.257, 4.187, 11.356], [0.904, 2.085, 13.612], [4.69, 7.793, 15.9], [2.113, 3.058, 14.044], [5.224, 0.85, 7.231], [3.758, 9.966, 8.917], [1.015, 1.312, 12.197], [0.746, 0.934, 14.782], [0.204, 5.249, 5.422], [0.657, 6.54, 7.66], [2.421, 9.617, 9.835], [5.748, 2.313, 6.71], [9.5, 1.15, 10.365], [7.534, 7.478, 19.262], [5.371, 2.223, 20.968], [7.079, 2.257, 24.614], [0.337, 0.47, 18.985], [1.442, 2.308, 19.105], [3.973, 4.047, 20.484], [3.939, 7.572, 20.417], [9.394, 9.922, 16.52], [5.309, 9.228, 20.978], [1.83, 5.761, 24.608], [9.15, 7.492, 20.52], [9.521, 2.259, 24.557], [5.44, 3.883, 19.085], [7.081, 5.755, 24.609], [1.823, 9.26, 24.612], [9.475, 7.512, 22.6], [8.226, 7.508, 24.187], [2.525, 7.336, 18.907], [5.639, 9.256, 23.087], [0.987, 2.843, 17.126], [8.227, 0.505, 24.189], [5.341, 5.913, 20.698], [6.752, 4.003, 22.798], [3.939, 7.859, 13.5], [2.924, 1.012, 18.519], [2.973, 0.508, 24.187], [4.225, 0.506, 22.602], [6.754, 0.504, 22.801], [9.591, 3.738, 17.154], [4.226, 7.506, 22.6], [2.973, 7.509, 24.184], [2.976, 4.008, 24.189], [9.398, 0.445, 20.456], [5.905, 6.172, 17.484], [8.106, 5.566, 20.66], [0.39, 5.761, 23.081], [6.646, 9.322, 19.377], [2.829, 5.807, 20.888], [5.639, 5.755, 23.086], [6.753, 7.508, 22.799], [4.225, 4.007, 22.604], [9.477, 0.508, 22.601], [0.114, 9.203, 20.885], [9.522, 5.76, 24.554], [1.401, 5.772, 19.469], [2.774, 9.392, 20.313], [8.107, 2.14, 20.707], [1.503, 7.512, 22.793], [1.504, 0.511, 22.796], [8.131, 9.344, 20.778], [5.638, 2.254, 23.087], [6.623, 2.198, 19.288], [0.387, 9.261, 23.082], [8.681, 5.6, 17.122], [3.912, 0.568, 20.502], [9.517, 9.261, 24.557], [0.39, 2.26, 23.084], [1.828, 2.26, 24.613], [0.048, 4.764, 15.696], [6.684, 9.067, 17.235], [4.961, 8.159, 18.693], [0.09, 5.748, 21.002], [4.264, 9.256, 24.555], [8.226, 4.005, 24.185], [4.27, 2.256, 24.561], [4.272, 5.76, 24.56], [7.075, 9.257, 24.62], [1.504, 4.01, 22.798], [7.964, 3.751, 18.737], [9.202, 3.884, 20.548], [9.476, 4.006, 22.599], [1.271, 9.046, 18.89], [10.147, 3.084, 13.406], [0.155, 2.271, 20.867], [2.031, 4.019, 15.75], [7.808, 0.446, 16.64], [-0.005, 7.435, 18.996], [2.698, 7.851, 15.527], [5.6, 6.837, 14.117], [8.733, 2.046, 16.486], [2.824, 2.286, 20.704], [8.852, 6.125, 15.345], [9.826, 7.648, 15.051], [4.974, 5.168, 13.271], [0.088, 9.643, 14.998], [9.339, 10.147, 13.669], [7.936, 0.442, 18.782], [1.553, 8.922, 16.842], [7.098, 6.839, 15.361], [1.559, 8.773, 14.229], [4.279, 1.352, 17.08], [6.753, 5.542, 19.119], [7.143, 0.156, 14.895], [5.239, 8.987, 11.432], [3.632, 2.968, 16.443], [2.551, 4.141, 18.998], [-0.004, 4.123, 18.99], [5.317, 0.511, 19.062]]}, "run_times": ["melt and quench of 2 cells with the learned potential PET-MAD, 64 runs (170 atoms): 2,131 to 8,545 s each on 4 vCPUs (AMD EPYC, Intel Xeon).", "r²SCAN relaxation, 128 runs (170 atoms): 104 to 881 s each on 16 vCPUs (AMD EPYC, Intel Xeon).", "HSE06 single point, 3 runs (170 atoms): 659 to 1,040 s each on 16 vCPUs (AMD EPYC, Intel Xeon)."]}